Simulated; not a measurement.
{"formula": "Ca2TaN3", "space_group": "Cmc2_1", "property": "elastic stiffness", "method": {"name": "r²SCAN, from the stresses under strains of about 1% with the atoms relaxed, at 0 K", "program": "dft", "known_error": "In our tests of r²SCAN on semiconductors and insulators without moments, the bulk modulus was typically 6% from the measured one (167 crystals), and the shear modulus 4%, mostly too high (57)."}, "notes": ["The constants are the independent ones, in Voigt's notation, with x along a and y in the plane of a and b.", "The first three moduli are a polycrystal's, as Hill's means of Reuss's and Voigt's bounds, and they give the sound speeds and the Debye temperature. The hydrostatic bulk modulus is a single crystal's, in the limit of zero pressure. The minimum conductivity is Cahill's estimate of what vibrations alone would carry in the same solid fully disordered, at high temperature, and isn't the crystal's.", "An elastically stable crystal can still have unstable vibrations.", "The values leave out spin–orbit coupling.", "The remaining notes are on the crystal's structure and ground state.", "The gap in r²SCAN is typically 20 to 30% too narrow, by our tests.", "With spin–orbit coupling a gap in r²SCAN is usually too narrow, so it needn't be nearer the real one than the gap without."], "caution": "Some of these results are doubtful; see the notes after them.", "values": {"bulk_modulus_GPa": 95.3, "shear_modulus_GPa": 40.7, "young_modulus_GPa": 107, "poisson_ratio": 0.31, "elastically_stable": true, "elastic_constants_GPa": {"C11": 172, "C12": 99.6, "C13": 68.0, "C22": 178, "C23": 81.9, "C33": 90.1, "C44": 79.0, "C55": 70.1, "C66": 22.6}, "density_g_per_cm3": 5.18, "hydrostatic_bulk_modulus_GPa": 86.2, "bulk_modulus_bounds_GPa": [86.2, 104], "shear_modulus_bounds_GPa": [34.4, 47.0], "universal_anisotropy_index": 2.1, "bulk_over_shear_modulus": 2.34, "young_moduli_along_x_y_z_GPa": [107, 91.8, 48.2], "linear_compressibilities_along_x_y_z_per_TPa": [1.99, 0.15, 9.46], "longitudinal_sound_speed_km_per_s": 5.38, "transverse_sound_speed_km_per_s": 2.8, "mean_sound_speed_km_per_s": 3.14, "debye_temperature_K": 369, "minimum_lattice_thermal_conductivity_W_per_m_K": 0.95}, "structure": {"cell": {"a": 11.34, "b": 6.696, "c": 5.123}, "sites": [["Ca", "8b", 0.1648, 0.1637, 0], ["Ta", "4a", 0, 0.3408, 0.4668], ["N", "4a", 0, 0.3747, 0.0876], ["N", "8b", 0.1428, 0.1914, 0.5249]], "relaxed_in": "r²SCAN", "starting_structure": "a calculated one from the Alexandria database"}, "ground_state": {"method": "r²SCAN", "program": "dft", "energy_above_hull_meV_per_atom": 0, "magnetic_order": "none"}, "notes_on_the_results": {"notes": ["The crystal is so anisotropic that its polycrystal's shear modulus, and what follows from that, is only a rough guide."]}, "run_times": {"this_property": ["r²SCAN relaxation in a fixed cell for the elastic constants, 6 runs (12 atoms, 90 k-points): from 12 s (4 steps) to 19 s (5 steps) on 16 vCPUs (AMD EPYC), summing to 93 s.", "r²SCAN relaxation in a fixed cell for the elastic constants (12 atoms, 90 k-points, 3 steps): 20 s on 4 vCPUs (AMD EPYC).", "Together these used 26 vCPU-minutes."]}}